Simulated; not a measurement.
{"formula": "Ti2AsSe6", "space_group": "C2/m", "property": "plasma frequency and Fermi velocity", "method": {"name": "r²SCAN+rVV10", "program": "The DFT code and BoltzTraP2 26.3.1", "known_error": "In our tests on 28 metals, its plasma frequencies missed the measured ones by 13% in the median and were mostly too high, most of all in the magnets Fe and FeSn, at 1.7 and 2.6 times the measured."}, "notes": ["BoltzTraP2 interpolated the bands from 791 irreducible k-points. The sums over the Fermi surface are at 300 K, without spin–orbit coupling. The plasma frequency is Drude's, unscreened. All electrons are taken to have one mean free path λ, which isn't calculated. Correlations that make electrons heavier are left out."], "structure": {"cell": {"a": 16.515, "b": 3.524, "c": 7.403, "beta": 105.42}, "sites": [["Ti", "4i", 0.3299, 0, 0.6569], ["As", "2a", 0, 0, 0], ["Se", "4i", 0.1644, 0, 0.0928], ["Se", "4i", 0.1708, 0, 0.5942], ["Se", "4i", 0.4912, 0, 0.7373]], "relaxed_in": "r²SCAN+rVV10", "starting_structure": "a calculated one from the Alexandria database"}, "values": {"plasma_frequency_eV": 2.19, "rms_fermi_velocity_1e5_m_per_s": 3.88, "resistivity_times_mean_free_path_1e-16_ohm_m2": 45.0, "lowest_plasma_frequency_eV": 0.74, "highest_plasma_frequency_eV": 3.27, "resistivity_times_mean_free_path_along_best_axis_1e-16_ohm_m2": 22.6, "resistivity_times_mean_free_path_along_worst_axis_1e-16_ohm_m2": 227}, "ground_state": {"method": "r²SCAN+rVV10", "program": "dft", "energy_above_hull_meV_per_atom": 52, "magnetic_order": "none"}, "notes_on_the_results": {"notes": ["The plasma frequency is 3.27 eV along b, 1.76 at 29° from [101] and 0.74 at 13° from [10−1], with a root mean square of 2.19. On their own k-mesh, these sums have 0.28 states per eV and atom at the Fermi level.", "The resistivity times λ is 22.6 × 10⁻¹⁶ Ω m² along b, 55.7 at 31° from [101] and 227 at 11° from [10−1], with a harmonic mean of 45.0."]}, "run_times": {"this_property": ["r²SCAN+rVV10 single point with band energies, 5 runs (9 atoms, 240 k-points): from 12 s (bands at 112 k-points) to 22 s (bands at 791 k-points) on 16 vCPUs (AMD EPYC), summing to 83 s.", "BoltzTraP2, band interpolation and Boltzmann transport, 3 runs (9 atoms): from 2 s (4 bands, 299 irreducible k-points) to 5 s (5 bands, 791 irreducible k-points) on 4 vCPUs (AMD EPYC), summing to 10 s.", "Together these used 23 vCPU-minutes."]}}